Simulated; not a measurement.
{"formula": "Ca3AsCl3", "space_group": "Pm-3m", "property": "spin–orbit splittings at the band edges", "method": {"name": "r²SCAN with spin–orbit coupling", "program": "dft", "known_error": "In our tests on 11 semiconductors with no atom heavier than tellurium, r²SCAN's split-off energies were typically 5% under the measured ones (in Carrier and Wei, arXiv:cond-mat/0403409), while its gaps are usually too narrow, and its spin splittings have had only one test against measurement (Sakano et al., arXiv:1205.3005)."}, "notes": ["The bands, and so the gap, were made self-consistent with spin–orbit coupling, with no atom moved.", "The crystal has an inversion, which with time reversal keeps every level twofold, so no band's spins are split.", "The remaining notes are on the crystal's structure and ground state.", "The gap in r²SCAN+rVV10 is typically 20 to 30% too narrow, by our tests."], "structure": {"cell": {"a": 5.716}, "sites": [["Ca", "3c", 0, 0.5, 0.5], ["As", "1b", 0.5, 0.5, 0.5], ["Cl", "3d", 0.5, 0, 0]], "relaxed_in": "r²SCAN+rVV10", "starting_structure": "a calculated one from the Materials Project"}, "values": {"r²SCAN_gap_without_the_coupling_eV": 2.14, "r²SCAN_gap_with_the_coupling_eV": 2.07, "valence_top_at": "Γ", "conduction_bottom_at": "Γ", "valence_split_off_energy_eV": 0.22, "valence_spin_splitting_meV": 0, "valence_spin_splitting_coefficient_α_eV_Å": 0, "conduction_split_off_energy_eV": 0.001, "conduction_spin_splitting_meV": 0, "conduction_spin_splitting_coefficient_α_eV_Å": 0}, "ground_state": {"method": "r²SCAN+rVV10", "program": "dft", "energy_above_hull_meV_per_atom": 0, "magnetic_order": "none"}, "notes_on_the_results": {"notes": ["Without the coupling, the valence edge at Γ is a threefold level. With it, the edge there is fourfold, counting spins, and a twofold level lies 217 meV lower, which is the split-off energy.", "Without the coupling, the conduction edge at Γ is a threefold level. The coupling splits it by under 3.0 meV."]}, "run_times": {"this_property": ["r²SCAN single point, 2 runs (7 atoms): 3 s (54 k-points) and 5 s (256 k-points) on 4 vCPUs (Intel Xeon).", "r²SCAN single point with band energies, 2 runs (7 atoms, 54 k-points): 3 s (bands at 3 k-points) and 6 s (bands at 36 k-points) on 4 vCPUs (Intel Xeon).", "r²SCAN+SOC single point with band energies (7 atoms, 54 k-points, with a search for the band edges): 15 s on 16 vCPUs (AMD EPYC).", "Together these used 5.1 vCPU-minutes."]}}